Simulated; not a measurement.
{"film": "amorphous In–Zn oxide (In:Zn = 2:1)", "defect": "an oxygen vacancy", "method": "Plane-wave PAW DFT in VASP 6.6.1, with the potentials In_d, Ga_d_GW, Zn, O and H, at 450 eV, in a periodic amorphous cell of about 72 metal atoms, made self-consistent at the one k-point (¼, ¼, ¼). Each run begins with a rough one in PBEsol, which in a charged cell gives a BRMIX warning, as it starts from neutral atoms. Every run is a single point at a structure that r²SCAN relaxed in our DFT code, in a cell that a learned potential had quenched. A defect's structure is a minimum from a search about one site. It needn't be the lowest there, nor its charge the stable one. The cell has one defect for about 100 O, and a uniform background cancels any charge. Its O are matched to the perfect film's by the least movement, which also names any vacant site, and a distance from the defect is from the nearest of that site and its H. The O K edge is the absorption of X-rays by one O's 1s electron, in the dipole approximation, as the mean of three polarisations. The cell is made self-consistent, without spin, with a whole 1s electron or half of one taken from that O and from the cell, in the meta-GGA r²SCAN or LAK. With that density held, the empty levels are found at four special k-points. A line's energy is its level, plus the cost in total energy of the whole hole in the same functional, plus one constant for each method, which puts crystalline ZnO's highest peak at 537.6 eV, the median of seven published spectra, which span 1.1 eV. Lines are Gaussians, 1 eV wide at half height, and there are no vibrations or excitations of a second electron. Everything is for 528 to 548 eV. The edge is where the cross-section first reaches 0.25 Mb, the mean energy is weighted by it, and a peak is a maximum that stands out by 3% of the highest. An initial-state shift is the depth of r²SCAN's 1s level with no hole, less the mean in the perfect cell. For that, the levels of the half of the atoms that lie furthest from the defect are aligned with the perfect cell's. The O is the hydroxyl's, or at a vacancy the one within 4 Å whose level the vacancy changes most, up or down. It's compared with the O at the same site of the perfect film. A film's spectrum would be the mean over all its O. The initial-state shifts aren't corrected for the charged defect's periodic images or background. In, Ga and Zn count as bonded to O within 2.65, 2.35 and 2.5 Å, and to H within 2.45, 2.2 and 2.25, and H to O within 1.3.", "film's_making": "The film is modelled by 8 cubic, periodic and stoichiometric cells of 168 atoms, with no surface and no hydrogen of their own. A learned potential cooled each from a melt, at 30 K/ps from 1,900 to 700 K, at no pressure. Most compositions were cooled more slowly, but those like this one then tend to crystallise. r²SCAN relaxed the cells to zero pressure, though a cube keeps a shear stress of about 1 GPa, and aged them: it put a vacancy (neutral, and +2) or a proton at each O, or a hydride beside each metal atom, relaxed, undid that and relaxed again, and kept any form that was over 0.04 eV lower with no O–O or metal–metal bond. A wider search can still find lower ones. A sputtered or ALD film isn't made so, and its structure may differ.", "known_errors": "At three sites in r²SCAN with a whole hole, a 3×3×3 mesh in place of the four k-points changed the cross-section by 1% on average, and moved the edge and peaks by at most 0.1 eV, though a faint peak can come or go. No larger cell was tried, and no second code has repeated a spectrum.", "lab_check": "Six measured peaks of crystalline β-Ga₂O₃, In₂O₃ and Mg(OH)₂ were compared with our nearest ones. On the scale that we had fixed beforehand, from the highest peaks of ZnO and MgO, r²SCAN's with a whole hole were 1.0 eV off on average, or 30% of the peaks' spacing, which misses our bar of 15%. That matched different peaks of MgO, so after seeing the spectra we set the scale here on ZnO alone. On it the miss is 0.5 eV (15%) with a whole hole in either functional, which is no fresh test. Half a hole does as well on the oxides, but gives no separate first peak in the hydroxide. The heights weren't checked, and we found no measured spectrum of a film like these or of a defect.", "series": "O K edges: oxygen vacancies in amorphous In–Zn oxide (In:Zn = 2:1)", "cell": {"name": "cell 8, site 113", "atoms_with_no_defect": "In48 Zn24 O96", "side_Å": 13.08, "film's_density_g/cm³": 6.48}, "charge": "+2", "metals_about_the_vacant_site_in_the_perfect_film": "In2Zn", "atoms_within_4_Å_of_the_defect_or_described_below,_by_their_numbers_in_this_cell,_xyz_in_Å": "the vacant site: 0.00 0.00 0.00; O 127: 1.81 -0.48 -0.27; In 44: 0.23 1.34 -1.55; Zn 69: -1.39 -1.64 -1.02; O 118: -0.89 -0.29 -2.34; O 147: 1.12 2.30 0.00; O 163: -0.83 1.29 2.52; In 40: 2.07 -1.34 1.69; Zn 51: 1.71 -2.23 -1.13; O 87: 0.22 -2.05 2.22; In 16: 2.90 1.26 0.22; O 84: -3.01 -1.12 -0.18; O 130: -0.15 -3.07 -1.12; Zn 70: -1.39 2.71 1.42; O 143: 2.62 0.65 2.36; O 136: -2.92 2.09 0.16; Zn 67: -2.81 -1.91 1.55; O 138: 1.37 1.22 -3.33; O 96: -1.01 2.74 -2.55; O 131: 2.12 -3.25 0.48", "about_this_form": ["The film doesn't go back once this defect is undone, so its changes include a lasting rearrangement."], "O": "atom 163", "is": "the most changed O within 4 Å", "neighbours_(and_how_many_O_each_metal_has)": "Zn at 1.88 Å (4 O), Zn at 2.01 Å (5 O), In at 2.12 Å (6 O)", "from_the_defect_Å": 2.95, "in_the_perfect_film": "Zn at 1.90 Å (4 O), In at 2.05 Å (5 O), In at 2.13 Å (5 O), Zn at 2.46 Å (5 O)", "moved_from_there_Å": 1.43, "initial-state_shift_in_r²SCAN_eV": -0.87, "of_which_the_change_from_the_perfect_film_eV": -0.74, "absorption_in_the_perfect_film": {"cross-section_in_Mb_at_every_0.5_eV_from_528_eV": {"r²SCAN, whole hole": "0.00 0.00 0.00 0.00 0.01 0.04 0.10 0.23 0.47 0.71 0.81 0.74 0.78 0.86 0.82 0.77 0.77 0.75 0.67 0.60 0.62 0.62 0.57 0.53 0.50 0.50 0.50 0.48 0.47 0.48 0.48 0.44 0.40 0.37 0.32 0.29 0.28 0.29 0.34 0.38 0.38", "r²SCAN, half a hole": "0.00 0.00 0.00 0.02 0.04 0.08 0.17 0.31 0.49 0.69 0.72 0.72 0.83 0.91 0.89 0.89 0.94 0.91 0.81 0.78 0.77 0.75 0.70 0.64 0.62 0.63 0.63 0.62 0.60 0.59 0.56 0.52 0.47 0.41 0.36 0.34 0.33 0.37 0.40 0.41 0.43", "LAK, whole hole": "0.00 0.00 0.00 0.00 0.02 0.05 0.11 0.27 0.50 0.70 0.75 0.72 0.78 0.83 0.80 0.75 0.74 0.71 0.64 0.58 0.60 0.59 0.53 0.49 0.47 0.46 0.47 0.46 0.47 0.49 0.48 0.44 0.40 0.36 0.30 0.27 0.27 0.29 0.34 0.37 0.37"}, "peaks_in_eV_(and_Mb)": {"r²SCAN, whole hole": "532.9 (0.81), 534.6 (0.86), 538.2 (0.63)", "r²SCAN, half a hole": "534.5 (0.91), 536.1 (0.95)", "LAK, whole hole": "532.9 (0.76), 534.5 (0.83), 542.6 (0.49)"}, "edge_eV": {"r²SCAN, whole hole": 531.54, "r²SCAN, half a hole": 531.31, "LAK, whole hole": 531.45}, "mean_energy_eV": {"r²SCAN, whole hole": 538.42, "r²SCAN, half a hole": 538.57, "LAK, whole hole": 538.39}}, "absorption_with_the_defect": {"cross-section_in_Mb_at_every_0.5_eV_from_528_eV": {"r²SCAN, whole hole": "0.00 0.00 0.01 0.02 0.06 0.13 0.24 0.37 0.51 0.63 0.73 0.86 0.95 0.86 0.77 0.71 0.65 0.66 0.62 0.52 0.45 0.47 0.52 0.53 0.51 0.47 0.45 0.45 0.44 0.43 0.40 0.39 0.42 0.46 0.47 0.47 0.46 0.43 0.40 0.37 0.34", "r²SCAN, half a hole": "0.00 0.01 0.03 0.06 0.11 0.19 0.27 0.35 0.46 0.58 0.70 0.90 1.07 1.04 0.94 0.82 0.79 0.82 0.78 0.65 0.59 0.62 0.65 0.63 0.58 0.54 0.53 0.53 0.53 0.50 0.47 0.49 0.54 0.55 0.54 0.54 0.52 0.48 0.44 0.40 0.36", "LAK, whole hole": "0.00 0.00 0.01 0.03 0.07 0.14 0.26 0.38 0.50 0.63 0.77 0.90 0.94 0.83 0.76 0.69 0.64 0.63 0.58 0.48 0.42 0.45 0.50 0.50 0.46 0.44 0.43 0.43 0.43 0.42 0.39 0.38 0.42 0.47 0.48 0.47 0.46 0.41 0.38 0.35 0.33"}, "peaks_in_eV_(and_Mb)": {"r²SCAN, whole hole": "534.0 (0.95), 539.3 (0.53), 544.8 (0.47)", "r²SCAN, half a hole": "534.1 (1.07), 536.6 (0.82), 539.0 (0.65), 544.4 (0.55)", "LAK, whole hole": "533.8 (0.94), 539.2 (0.50), 544.8 (0.48)"}, "edge_eV": {"r²SCAN, whole hole": 531.04, "r²SCAN, half a hole": 530.84, "LAK, whole hole": 530.97}, "mean_energy_eV": {"r²SCAN, whole hole": 538.51, "r²SCAN, half a hole": 538.57, "LAK, whole hole": 538.44}}, "change_from_the_perfect_film_eV": {"edge": {"r²SCAN, whole hole": -0.49, "r²SCAN, half a hole": -0.47, "LAK, whole hole": -0.48}, "mean energy": {"r²SCAN, whole hole": 0.09, "r²SCAN, half a hole": 0.0, "LAK, whole hole": 0.04}}, "run_times": ["r²SCAN ground state, with core levels and field gradients, in VASP, 2 runs (167 to 168 atoms): 753 to 1,051 s each on 16 vCPUs (AMD EPYC).", "r²SCAN single point with a core hole, and its absorption at that density, in VASP, 2 runs (167 to 168 atoms): 1,950 to 2,523 s each on 16 vCPUs (AMD EPYC).", "r²SCAN single point with half a core hole, and its absorption at that density, in VASP, 2 runs (167 to 168 atoms): 2,419 to 4,424 s each on 16 vCPUs (AMD EPYC, Intel Xeon).", "LAK single point with a core hole, and its absorption at that density, in VASP, 2 runs (167 to 168 atoms): 3,342 to 4,214 s each on 16 vCPUs (AMD EPYC).", "LAK ground state, with core levels and field gradients, in VASP, 2 runs (167 to 168 atoms): 877 to 1,029 s each on 16 vCPUs (AMD EPYC, Intel Xeon)."]}